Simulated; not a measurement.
{"formula": "La6GeP2Te3", "space_group": "C2/m", "property": "relaxed structure and formation energy", "method": {"name": "r²SCAN+rVV10", "program": "dft"}, "notes": ["A learned potential took the relaxation's first steps, and DFT finished it. No distortion of lower symmetry was looked for, except any that an order of spins or orbitals brings, so the crystal may be unstable against one.", "The values with spin–orbit coupling rest on a further run, with no atom moved. All the others leave it out.", "The hull is built from a list of measured and predicted phases of these elements, in the same method. Most of those were relaxed by a learned potential and then loosely by DFT, which in a few left the potential's cell as it was.", "The states at the Fermi level are averaged over about 0.1 eV.", "A label such as La1 counts that element's sites, in the structure's order.", "Our list of phases has no other structure of this formula, so none was compared."], "structure": {"cell": {"a": 19.544, "b": 4.402, "c": 8.998, "beta": 105.1}, "sites": [["La", "4i", 0.1611, 0, 0.1015], ["La", "4i", 0.1737, 0, 0.5657], ["La", "4i", 0.4931, 0, 0.7634], ["Ge", "2a", 0, 0, 0], ["P", "4i", 0.3321, 0, 0.6646], ["Te", "2c", 0, 0, 0.5], ["Te", "4i", 0.3334, 0, 0.1677]], "relaxed_in": "r²SCAN+rVV10", "before_relaxation": {"source": "a calculated one from the Alexandria database", "space_group": "C2/m", "cell": {"a": 19.603, "b": 4.412, "c": 9.017, "beta": 105.2}, "sites": [["La", "4i", 0.1615, 0, 0.1026], ["La", "4i", 0.1741, 0, 0.5655], ["La", "4i", 0.4925, 0, 0.7625], ["Ge", "2a", 0, 0, 0], ["P", "4i", 0.332, 0, 0.6645], ["Te", "2c", 0, 0, 0.5], ["Te", "4i", 0.3337, 0, 0.1675]]}}, "values": {"formation_energy_eV_per_atom": -1.778, "energy_above_hull_meV_per_atom": 2, "cohesive_energy_eV_per_atom": 5.45, "band_gap_eV": 0.0, "states_at_fermi_level_per_eV_per_atom": 0.4, "unenhanced_sommerfeld_coefficient_mJ_per_K2_per_mol_of_atoms": 0.93, "density_g_per_cm3": 6.0, "volume_Å3_per_atom": 31.14, "magnetic_order": "none", "formation_energy_with_spin_orbit_eV_per_atom": -1.776, "band_gap_with_spin_orbit_eV": 0.0, "states_at_fermi_level_with_spin_orbit_per_eV_per_atom": 0.4, "dimensions_of_bonding": 3, "is_polar": false, "nearest_neighbours_Å": {"La–P": 2.99, "La–Ge": 3.04, "La–Te": 3.26}, "neighbours": {"La1": "2 P at 3.02 Å, 1 Ge at 3.04 Å and 3 Te (1 at 3.26 and 2 at 3.30 Å)", "La2": "3 P (1 at 2.99 and 2 at 3.01 Å) and 3 Te (2 at 3.28 and 1 at 3.29 Å) [LaP₃Te₃ octahedron, angles 84 to 94°]", "La3": "1 P at 3.04 Å, 2 Ge at 3.04 Å and 3 Te (2 at 3.26 and 1 at 3.28 Å) [LaPTe₃, all to one side, with angles of 84, 85, 91 and 174°]", "Ge": "6 La at 3.04 Å [octahedron, angles 86 to 94°]", "P": "6 La at 2.99 to 3.04 Å", "Te1 and Te2": "6 La at 3.26 to 3.30 Å"}, "lowest_mixture_of_other_formulas": [{"formula": "La4GePTe2", "space_group": "P2/m", "share_of_atoms": 0.667, "formation_energy_eV_per_atom": -1.713, "structure_is_from": "Alexandria"}, {"formula": "La2PTe", "space_group": "R-3m", "share_of_atoms": 0.333, "formation_energy_eV_per_atom": -1.913, "structure_is_from": "Alexandria"}], "energy_above_that_mixture_meV_per_atom": 2}, "notes_on_the_results": {"notes": ["Through its 2 P and 3 Te, La1 shares edges with 8 La, and corners with 9 La (La–P/Te–La 85 to 180°). Through its 3 P and 3 Te, La2 shares edges with 12 La, and corners with 6 La (La–P/Te–La 179 to 180°). Through its 1 P and 3 Te, La3 shares edges with 5 La, and corners with 10 La (La–P/Te–La 85 to 180°). That count leaves out Ge.", "The formation energy is relative to double hcp La, diamond Ge, black P (measured enthalpies usually start from red P or else from white P, which lies higher) and trigonal Te.", "The relaxed crystal is itself among the listed phases, one from Alexandria.", "No lower state came from starting with parallel spins."], "on_the_method": {"known_error": "On compounds with a large volume per atom in our tests, it missed measured formation enthalpies by 0.06 eV per atom and volumes by 1.7% on average. Its competing phases and elements may have used any of our builds. Put on one zero, their energies agreed within 0.13 meV per atom in nine of ten, but about one magnetic run in fifty ended in another state."}}, "run_times": {"relaxation_and_ground_state": ["The learned potential PET-MAD, first guess at the structure, which DFT may not use (12 atoms): 12 s on 4 vCPUs (AMD EPYC).", "r²SCAN+rVV10 single point (12 atoms, 24 k-points, spin-polarised): 24 s on 4 vCPUs (AMD EPYC).", "r²SCAN+rVV10 single point, 4 runs (12 atoms): from 10 s (96 k-points, light settings) to 18 s (288 k-points) on 16 vCPUs (AMD EPYC), summing to 58 s.", "r²SCAN+rVV10 relaxation (12 atoms, 108 k-points, 5 steps): 23 s on 16 vCPUs (AMD EPYC).", "r²SCAN+rVV10 single point with band energies (12 atoms, 135 k-points, bands at 196 k-points): 20 s on 16 vCPUs (AMD EPYC).", "r²SCAN+rVV10 single point with density of states (12 atoms, 80 k-points, 640-point k-mesh for the density of states): 23 s on 16 vCPUs (AMD EPYC).", "r²SCAN+rVV10+SOC single point with density of states (12 atoms, 80 k-points, 640-point k-mesh for the density of states): 1.7 min on 16 vCPUs (AMD EPYC).", "Together these used 62 vCPU-minutes."]}}